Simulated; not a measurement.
{"formula": "KAs4O6I", "space_group": "P6/mmm", "property": "effective masses", "method": {"name": "r²SCAN+rVV10 without spin–orbit coupling or phonons, as the bare bands' conductivity masses, averaged over each edge's carriers at 300 K", "program": "The DFT code and BoltzTraP2 26.3.1", "known_error": "In our tests against HSE06 with spin–orbit coupling, r²SCAN's mean masses were 8% off for the electrons of 12 semiconductors and 13% off for the holes of nine, which were mostly too light."}, "notes": ["A carrier's mass is the harmonic mean over directions.", "The distance to the next band is the least at one k-point, among the states within 0.1 eV of the edge.", "Spin–orbit coupling on its heavy atoms can change the masses markedly.", "The remaining notes are on the crystal's structure and ground state.", "The gap in r²SCAN+rVV10 is typically 20 to 30% too narrow, by our tests."], "structure": {"cell": {"a": 5.276, "c": 9.009}, "sites": [["K", "1a", 0, 0, 0], ["As", "4h", "1/3", "2/3", 0.2837], ["O", "6i", 0.5, 0, 0.1755], ["I", "1b", 0, 0, 0.5]], "relaxed_in": "r²SCAN+rVV10", "starting_structure": "a measured one from the Crystallography Open Database"}, "values": {"electron_mass_mₑ": 0.66, "electron_masses_by_direction_mₑ": {"in the ab plane": 0.55, "along c": 1.1}, "electron_density_of_states_mass_mₑ": 1.1, "effective_density_of_conduction_states_at_300_K_per_cm3": 2.9e+19, "conduction_bottom_at": "Γ", "distance_to_the_next_conduction_band_eV": 0.0, "hole_mass_mₑ": 0.92, "hole_masses_by_direction_mₑ": {"in the ab plane": 0.67, "along c": 3.3}, "hole_density_of_states_mass_mₑ": 2.2, "effective_density_of_valence_states_at_300_K_per_cm3": 8.3e+19, "valence_top_at": "L", "distance_to_the_next_valence_band_eV": 1.14}, "ground_state": {"method": "r²SCAN+rVV10", "program": "dft", "energy_above_hull_meV_per_atom": 0, "magnetic_order": "none"}, "run_times": {"this_property": ["r²SCAN+rVV10 single point with band energies, 2 runs (12 atoms, 75 k-points): 8 s (bands at 30 k-points) and 10 s (bands at 18 k-points) on 4 vCPUs (AMD EPYC).", "r²SCAN+rVV10 single point with band energies, 4 runs (12 atoms, 75 k-points): from 8 s (bands at 158 k-points) to 14 s (bands at 320 k-points) on 16 vCPUs (AMD EPYC), summing to 44 s.", "BoltzTraP2, band interpolation and Boltzmann transport (12 atoms, 4 bands, 322 irreducible k-points): 16 s on 4 vCPUs (Intel Xeon).", "Together these used 14 vCPU-minutes."]}}